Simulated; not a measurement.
{"formula": "Au6ZnGe", "space_group": "I4/mmm", "property": "plasma frequency and Fermi velocity", "method": {"name": "r²SCAN", "program": "The DFT code and BoltzTraP2 26.3.1", "known_error": "In our tests on 28 metals, its plasma frequencies missed the measured ones by 13% in the median and were mostly too high, most of all in the magnets Fe and FeSn, at 1.7 and 2.6 times the measured."}, "notes": ["BoltzTraP2 interpolated the bands from 613 irreducible k-points. The sums over the Fermi surface are at 300 K, without spin–orbit coupling. The plasma frequency is Drude's, unscreened. All electrons are taken to have one mean free path λ, which isn't calculated. Correlations that make electrons heavier are left out."], "values": {"plasma_frequency_eV": 6.47, "rms_fermi_velocity_1e5_m_per_s": 9.9, "resistivity_times_mean_free_path_1e-16_ohm_m2": 12.1, "lowest_plasma_frequency_eV": 5.7, "highest_plasma_frequency_eV": 6.82, "resistivity_times_mean_free_path_along_best_axis_1e-16_ohm_m2": 11.2, "resistivity_times_mean_free_path_along_worst_axis_1e-16_ohm_m2": 14.4}, "structure": {"cell": {"a": 4.968, "c": 11.334}, "sites": [["Au", "4e", 0, 0, 0.2434], ["Au", "8g", 0, 0.5, 0.1222], ["Zn", "2a", 0, 0, 0], ["Ge", "2b", 0, 0, 0.5]], "relaxed_in": "r²SCAN", "starting_structure": "a calculated one from the Alexandria database"}, "ground_state": {"method": "r²SCAN", "program": "dft", "energy_above_hull_meV_per_atom": 86, "magnetic_order": "none"}, "notes_on_the_results": {"notes": ["The plasma frequency is 6.82 eV in the ab plane and 5.70 along c, with a root mean square of 6.47. On their own k-mesh, these sums have 0.29 states per eV and atom at the Fermi level.", "The resistivity times λ is 11.2 × 10⁻¹⁶ Ω m² in the ab plane and 14.4 along c, with a harmonic mean of 12.1.", "The remaining notes are on the crystal's structure and ground state.", "The crystal's relaxation began in space group Fmmm with 8 atoms in the primitive cell, and ended within 0.03 Å of the higher symmetry of space group I4/mmm."]}, "run_times": {"this_property": ["r²SCAN single point with band energies (8 atoms, 360 k-points, bands at 102 k-points): 28 s on 4 vCPUs (AMD EPYC).", "r²SCAN single point with band energies, 4 runs (8 atoms, 360 k-points): from 12 s (bands at 251 k-points) to 26 s (bands at 320 k-points) on 16 vCPUs (AMD EPYC), summing to 81 s.", "BoltzTraP2, band interpolation and Boltzmann transport, 3 runs (8 atoms, 4 bands): from 13 s (102 irreducible k-points) to 17 s (613 irreducible k-points) on 4 vCPUs (AMD EPYC), summing to 43 s.", "Together these used 26 vCPU-minutes."]}}